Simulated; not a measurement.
{"formula": "Li2MgMnF6", "space_group": "R3", "property": "effective masses", "method": {"name": "r²SCAN+U without spin–orbit coupling or phonons, as the bare bands' conductivity masses, averaged over each edge's carriers at 300 K", "program": "The DFT code and BoltzTraP2 26.3.1"}, "notes": ["A carrier's mass is the harmonic mean over directions.", "The distance to the next band is the least at one k-point, among the states within 0.1 eV of the edge.", "A density-of-states mass is that of one band with both spins which would hold as many carriers.", "The moments are held in their order, which a real crystal may have lost at 300 K. Another order, even of nearly the same energy, can halve or double a heavy mass.", "Values are capped at 50 mₑ. A heavier mass is only rough, and the interpolation's noise can make it far too light.", "These masses can depend strongly on the U, and with the same U two codes differed by a quarter in one of our tests. Real carriers in such a crystal may hop as small polarons, which are left out.", "Coordinates of k are in the reciprocal axes of the conventional cell.", "The remaining notes are on the crystal's structure and ground state.", "In our tests on five chlorides and bromides, the gap in r²SCAN with a U was up to 1.5 eV too narrow. We have tested no fluoride, whose gap may be several eV too narrow.", "r²SCAN+U can choose the wrong magnetic order, or give one to a crystal that really has none."], "caution": "Some of these results are doubtful; see the notes after them.", "values": {"electron_mass_mₑ": 0.61, "electron_masses_by_direction_mₑ": {"in the ab plane": 0.61, "along c": 0.6}, "electron_density_of_states_mass_mₑ": 0.38, "effective_density_of_conduction_states_at_300_K_per_cm3": 5.9e+18, "conduction_bottom_at": "Γ", "distance_to_the_next_conduction_band_of_its_spin_eV": 4.57, "distance_to_the_conduction_bottom_of_the_other_spin_eV": 0.61, "hole_mass_mₑ": 32, "hole_masses_by_direction_mₑ": {"in the ab plane": "over 50", "along c": 14}, "hole_density_of_states_mass_mₑ": 24, "effective_density_of_valence_states_at_300_K_per_cm3": 2.9e+21, "valence_top_at": "near k = (0, 0, 0.52)", "distance_to_the_next_valence_band_of_its_spin_eV": 0.0, "distance_to_the_valence_top_of_the_other_spin_eV": 2.9}, "structure": {"cell": {"a": 5.105, "c": 13.91}, "sites": [["Li", "3a", 0, 0, 0], ["Li", "3a", 0, 0, 0.4947], ["Mg", "3a", 0, 0, 0.703], ["Mn", "3a", 0, 0, 0.2083], ["F", "9b", 0.0155, 0.307, 0.6093], ["F", "9b", 0.0187, 0.6717, 0.7716]], "relaxed_in": "r²SCAN+U (U = 1.7 eV on Mn)", "starting_structure": "a calculated one from the Alexandria database"}, "ground_state": {"method": "r²SCAN+U", "program": "dft", "energy_above_hull_meV_per_atom": 19, "magnetic_order": "ferromagnetic", "kind_of_order_is_decided_in_this_method": false}, "notes_on_the_results": {"notes": ["Holes, whose edge lies at a point near k = (0, 0, 0.52): 79 mₑ in the ab plane and 14.5 along c, with a harmonic mean of 31.8. Their density-of-states mass, that of one band with both spins which would hold as many carriers as all their valleys do, is 23.9 mₑ. At the edge's own wavevector, the next band of its spin lies 0.09 eV lower. Among the states within 0.1 eV of the edge, that vertical distance falls to zero. The other spin's edge lies about 2.90 eV lower.", "The remaining notes are on the crystal's structure and ground state.", "The magnetic order is undecided, since the lowest states are too close to rank with confidence.", "The gap depends on the order: in r²SCAN+U and on the same k-points, another state, with opposed spins and no net moment, has a gap that is 0.31 eV wider."], "on_the_method": {"known_error": "We have no test on magnets or on bands as narrow as its holes', whose masses depend strongly on the functional and the U, and whose real carriers often hop as small polarons."}}, "run_times": {"this_property": ["r²SCAN+U single point with band energies, 6 runs (10 atoms, 8×8×8 k-mesh, spin-polarised): from 12 s (bands at 1 k-point) to 38 s (bands at 320 k-points) on 16 vCPUs (Intel Xeon), summing to 2.8 min.", "BoltzTraP2, band interpolation and Boltzmann transport (10 atoms, 3 bands, 400 irreducible k-points): 6 s on 4 vCPUs (Intel Xeon).", "Together these used 45 vCPU-minutes."]}}